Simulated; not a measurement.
{"formula": "ZnO", "space_group": "Pnma", "property": "Bader charges", "method": {"name": "r²SCAN, with Bader's analysis of the density", "program": "our DFT code", "known_error": "In our tests on over 100 crystals, our DFT code's and VASP's mean charges of an element differed by 0.01 e in the median, and by about 0.3 e at most, in perchlorates, where our DFT code's match a calculation with all the electrons."}, "notes": ["A Bader charge is not an oxidation state: in a salt it's usually smaller, and in an alloy it also counts how the atoms share the space.", "Our own script averages the atoms' charges, and gives any maximum of the density on a bond between two like atoms of a non-metal or metalloid to those atoms.", "The remaining notes are on the crystal's structure and ground state.", "The gap of an oxide of Zn, Cd, In or tetravalent Sn in r²SCAN is often half the real one."], "caution": "The crystal's structure or ground state is in some doubt; see the notes after the results.", "values": {"mean_charges_e": {"Zn": 1.29, "O": -1.29}, "mean_basin_volumes_Å3": {"Zn": 10.7, "O": 13.4}}, "structure": {"cell": {"a": 11.366, "b": 3.294, "c": 5.156}, "sites": [["Zn", "4c", 0.0451, 0.25, 0.206], ["Zn", "4c", 0.2088, 0.25, 0.6845], ["O", "4c", 0.0443, 0.25, 0.7865], ["O", "4c", 0.2103, 0.25, 0.299]], "relaxed_in": "r²SCAN", "starting_structure": "a calculated one from the Alexandria database"}, "ground_state": {"method": "r²SCAN", "program": "our DFT code", "energy_above_hull_meV_per_atom": 48, "magnetic_order": "none"}, "notes_on_the_results": {"notes": ["The remaining notes are on the crystal's structure and ground state.", "The crystal lies 48 meV per atom above another structure of this formula, a measured one (COD 2300450) in space group P6_3mc."]}, "run_times": {"this_property": ["Our DFT code, r²SCAN single point with Bader charges (16 atoms, 216 k-points): 28 s on 4 vCPUs (AMD EPYC)."]}}